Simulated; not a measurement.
{"formula": "BaSr3O4", "space_group": "Cmmm", "property": "point defect", "of": {"defect": "La on Ba's site"}, "method": {"name": "r²SCAN supercell at one k-point, searched from several starting structures in PBEsol, relaxed in VASP, given its energies by single points in our DFT code, corrected for its size, and set against HSE06's band edges", "program": "VASP 6.6.1 for the supercells' structures, with our DFT code for their energies, our DFT code for the band edges and the permittivity, and pydefect 0.10.1 for the correction", "known_error": "Twenty donors' levels were 0.15 eV from measured ones on average, but the seven deeper than 0.1 eV were 0.4 off and the worst 1.4; formation energies were 0.5 eV off for Schottky and Frenkel pairs, nearly all in halides, and a like calculation of neutral oxygen vacancies was 0.8 eV off. All those tests but the oxygen vacancies' had VASP's energies for the supercells, and not our DFT code's. The cells weren't relaxed again in our DFT code, which would usually change the energies only slightly."}, "notes": ["Charges from +1 to −1 were calculated, in a supercell of 48 atoms whose images lie 9.8 Å apart. There, at one mean-value k-point, away from Γ, VASP relaxed nine defect structures with PBEsol, and then, with r²SCAN, the best at each charge that the defect held. A relaxation stops, often at its first step in the second functional, once it is predicted to gain under 4 meV more in the first or 8 meV in the second, and that gain is counted. One that runs out of steps may have up to 50 meV left. The size correction (after Kumagai and Oba) uses a static permittivity of 23 to 25 by axis.", "The remaining notes are on the crystal's structure and ground state.", "The gap in r²SCAN is typically 20 to 30% too narrow, by our tests."], "caution": "Some of these results are doubtful; see the notes after them.", "structure": {"cell": {"a": 7.45, "b": 10.521, "c": 3.715}, "sites": [["Ba", "2a", 0, 0, 0], ["Sr", "2b", 0.5, 0, 0], ["Sr", "4f", 0.25, 0.25, 0.5], ["O", "4h", 0.261, 0, 0.5], ["O", "4i", 0, 0.255, 0]], "relaxed_in": "r²SCAN", "starting_structure": "a calculated one from the Alexandria database"}, "values": {"host_band_gap_eV": 4.17, "stable_charges": [1, 0], "further_charges_may_be_stable": true, "transition_levels": [{"charges": "+1/0", "above_valence_band_eV": 4.16, "below_conduction_band_eV": 0.01, "kind": "shallow donor"}], "formation_energy_with_fermi_level_at_valence_band_top_eV": {"+1": -3.73, "0": 0.43}, "formation_energy_with_fermi_level_in_mid_gap_eV": -1.65, "growth_for_these_energies": {"favours_the_defect": "most", "chemical_potentials_from_elements_at_0_K_eV": {"La": -1.06, "Ba": -0.06}, "in_equilibrium_with": ["the phases into which the crystal would decompose, in its place", "solid BaO from the Materials Project", "solid Ba₂O from our own calculations", "solid BaLa₂O₄ from the Materials Project"]}}, "ground_state": {"method": "r²SCAN", "program": "our DFT code", "energy_above_hull_meV_per_atom": 26, "magnetic_order": "none"}, "notes_on_the_results": {"notes": ["Aligned by the mean electrostatic potential, HSE06's valence-band top lies 0.75 eV below r²SCAN's, and its conduction-band bottom 0.30 eV above r²SCAN's, whose gap is 3.12 eV with the supercell's settings. Unless it is said below, a deep level stays put while those edges move, so its depth changes by that edge's shift.", "The formation energies and levels are from single points in our DFT code with r²SCAN, at the same k-point, on the structures that VASP relaxed: the perfect cell's and the defect's at a charge of +1. The elements' energies are our DFT code's too, as the chemical potentials are. The structures, the spins, the orbitals that decide which states count and the band masses are VASP's. So are r²SCAN's own gap and band edges above.", "The level (+1/0) is shallow: no deeper state of its electron was found by a search that began in PBEsol, and a hydrogen-like model with a calculated band mass of 0.52 free-electron masses binds it by roughly 0.012 eV.", "At a charge of +1, it has 6 O at 2.46 to 2.51 Å, where Ba had 6 O at 2.69 Å.", "These energies put the crystal 26 meV per atom above its competing phases of other formulas, which is within the functional's error, so it is taken as level with them, which narrows the chemical potentials' range or fixes them.", "Where La has a partly filled d or f shell, its levels are less sure, since r²SCAN misplaces such a shell. At a charge of −1 the extra electrons spread widely from each of the search's usual starting structures that settled in PBEsol, whose conduction band lies too low. So three distorted starting structures were relaxed again at a k-point where that band lies 0.64 eV higher. None gave a settled structure with those electrons localised in the gap. A DX centre isn't ruled out.", "O₂ is taken as no richer than at 1000 K and 1 bar, and all else is at 0 K. With the Fermi level less than 3.73 eV above the valence-band top its energy is below zero, so it would form until it had pushed the Fermi level back.", "Only the nearest neighbours are listed, so longer bonds may be left out. HSE06 often makes so wide a gap too narrow, by a few tenths of an eV or, in the widest, by over 2 eV, so levels may lie further from one edge or both than is given, and one just inside the true gap may be missed. The edges' error also passes into the formation energies of charged states, and of those with a shallow or localised carrier.", "The remaining notes are on the crystal's structure and ground state.", "Learned potentials relaxed some other structures of this formula and put them higher, and DFT didn't calculate them, so one may still be lower."]}, "run_times": {"this_property": ["Our DFT code, r²SCAN single point (8 atoms, 54 k-points): 6 s on 4 vCPUs (AMD EPYC).", "Our DFT code, HSE06 single point with band energies (8 atoms, 45 k-points, bands at 3 k-points): 23 s on 16 vCPUs (AMD EPYC).", "Our DFT code, r²SCAN single point with band energies (8 atoms, 128 k-points, bands at 4 k-points): 5 s on 4 vCPUs (AMD EPYC).", "Our DFT code, r²SCAN DFPT Γ-point phonons, permittivity and Born charges with their ground state (8 atoms, 54 k-points, further k-points of its own for the field's response): 15 s on 16 vCPUs (AMD EPYC).", "pydefect, finite-size charge corrections, 8 runs: 2 to 3 s each on 4 vCPUs (AMD EPYC), summing to 17 s.", "Our DFT code, r²SCAN single point, 2 runs (48 atoms, 1 k-point): 16 s (charged cell) and 32 s on 4 vCPUs (Intel Xeon).", "Its runs, timed or not, include those on the perfect crystal, and any on an element, but not those behind its hull of competing phases."]}}